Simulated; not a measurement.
{"formula": "Ba3O2(AsO4)", "space_group": "Cmc2_1", "property": "Bader charges", "method": {"name": "r²SCAN, with Bader's analysis of the density", "program": "our DFT code", "known_error": "In our tests on over 100 crystals, our DFT code's and VASP's mean charges of an element differed by 0.01 e in the median, and by about 0.3 e at most, in perchlorates, where our DFT code's match a calculation with all the electrons."}, "notes": ["Sites are numbered by element in the order of the structure's list, and are given only where an element's atoms differ by 0.05 e or more.", "A Bader charge is not an oxidation state: in a salt it's usually smaller, and in an alloy it also counts how the atoms share the space.", "Our own script averages the atoms' charges, and gives any maximum of the density on a bond between two like atoms of a non-metal or metalloid to those atoms.", "The remaining notes are on the crystal's structure and ground state.", "Where the moments lie on non-metals, the gap in r²SCAN can be far narrower than a hybrid functional's.", "r²SCAN can choose the wrong magnetic order, or give one to a crystal that really has none."], "caution": "The crystal's structure or ground state is in some doubt; see the notes after the results.", "structure": {"cell": {"a": 10.492, "b": 13.189, "c": 5.725}, "sites": [["Ba", "4a", 0, 0.1066, 0], ["Ba", "8b", 0.1949, 0.3903, 0.0291], ["As", "4a", 0, 0.3055, 0.5676], ["O", "4a", 0, 0.2949, 0.2725], ["O", "4a", 0, 0.4283, 0.6595], ["O", "8b", 0.131, 0.248, 0.6826], ["O", "8b", 0.161, 0.0073, 0.2672]], "relaxed_in": "r²SCAN", "starting_structure": "a calculated one from the Alexandria database"}, "values": {"mean_charges_e": {"Ba": 1.6, "As": 2.75, "O": -1.26}, "charges_of_unlike_sites_e": {"O1": -1.32, "O2": -1.31, "O3": -1.32, "O4": -1.14}, "mean_basin_volumes_Å3": {"Ba": 26.1, "As": 8.3, "O": 18.5}}, "ground_state": {"method": "r²SCAN", "program": "our DFT code", "energy_above_hull_meV_per_atom": 103, "magnetic_order": "ferromagnetic", "kind_of_order_is_decided_in_this_method": false}, "notes_on_the_results": {"notes": ["The remaining notes are on the crystal's structure and ground state.", "The magnetic order is undecided, since the lowest states are too close to rank with confidence.", "A distortion to a lower symmetry strains the crystal by up to 0.4% and shifts atoms by up to 0.10 Å, which is averaged out in the structure that is given."]}, "run_times": {"this_property": ["Our DFT code, r²SCAN single point with Bader charges (40 atoms, 64 k-points, spin-polarised): 4.2 min on 16 vCPUs (AMD EPYC)."]}}